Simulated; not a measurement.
{"formula": "RuAl2", "space_group": "Fddd", "property": "phonon-limited carrier mobility", "of": {"carriers": "electrons"}, "method": {"name": "An attempt at the Boltzmann equation with all phonons and electron–phonon matrix elements in PBEsol at the structure given", "program": "ABINIT 10.8.3"}, "notes": ["The remaining notes are on the crystal's structure and ground state.", "In an intermetallic compound, boride, carbide or silicide of a transition metal, the gap in r²SCAN can be too wide as well as too narrow."], "caution": "Some of these results are doubtful; see the notes after them.", "structure": {"origin_choice": 2, "cell": {"a": 4.706, "b": 7.979, "c": 8.783}, "sites": [["Ru", "8a", 0.125, 0.125, 0.125], ["Al", "16f", 0.125, 0.454, 0.125]], "relaxed_in": "r²SCAN", "starting_structure": "a calculated one from the Materials Project"}, "values": {"drift_mobility_300K_cm2_per_V_s": null}, "ground_state": {"method": "r²SCAN", "program": "our DFT code", "energy_above_hull_meV_per_atom": 0, "magnetic_order": "none"}, "notes_on_the_results": {"notes": ["No value is given, since we calculate the scattering in PBEsol, in which this crystal's valence and conduction bands overlap or lie under 0.1 eV apart, or else meet once spin–orbit coupling is added."], "on_the_method": {"known_error": "It leaves out defects, dopants, polarons and two-phonon scattering, and our tests, in which ten mobilities came out 0.7 to 3.2 times those measured, had no run that failed a check, as this one did."}}, "run_times": {"this_property": ["ABINIT, PBEsol search for band valleys with its ground state (6 atoms): 97 s on 32 vCPUs (AMD EPYC)."]}}